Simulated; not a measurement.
{"formula": "BeO", "space_group": "P6_3mc", "property": "the gap and the moments in a hybrid functional", "method": {"name": "a hybrid functional, starting from the crystal as relaxed in r²SCAN", "program": "dft", "settings": {"hybrid": "r2SCANh"}, "run_in": "r²SCANh", "as_run": ["The DFT code calculated the crystal as relaxed in r²SCAN, with no atom moved, in r²SCANh, which has 10% exact exchange at every range, with the rest of exchange and correlation from r²SCAN."], "in_general": "Bands and any moments are made self-consistent in the hybrid from the ground state's magnetic order, with atoms held and without spin–orbit coupling. The less a crystal screens, the more exact exchange it needs. In our tests against 125 nonmagnetic solids' measured gaps, HSE06 was mostly nearer where PBE0 gave under 5 eV, which averaged 0.5 too wide. PBE0 was nearer above. Beyond 6.5 eV both fell short. The DFT code gives the levels and the moments, and our own scripts find the band edges among them."}, "notes": ["The DFT code calculated the crystal as relaxed in r²SCAN, with no atom moved, in r²SCANh, which has 10% exact exchange at every range, with the rest of exchange and correlation from r²SCAN."], "structure": {"cell": {"a": 2.69, "c": 4.37}, "sites": [["Be", "2b", "1/3", "2/3", 0], ["O", "2b", "1/3", "2/3", 0.3777]], "relaxed_in": "r²SCAN", "starting_structure": "a measured one from the Crystallography Open Database"}, "values": {"band_gap_by_r²SCANh_in_eV": 9.48}, "notes_on_the_results": {"notes": ["Band gap (r²SCANh): 9.48 eV, direct, at Γ. r²SCAN's own gap is 8.55 eV, and direct."]}, "run_times": {"this_calculation": ["r²SCANh single point (4 atoms, 245 k-points): 3 s on 16 vCPUs (Intel Xeon)."]}}